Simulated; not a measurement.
{"formula": "Zr3Co2Al5", "space_group": "P4/mbm", "property": "relaxed structure and formation energy", "method": {"name": "r²SCAN", "program": "dft", "known_error": "On magnetic metals in our tests, it missed measured formation enthalpies by 0.08 eV per atom and volumes by 2% on average. Its competing phases and elements may have used any of our builds. Put on one zero, their energies agreed within 0.13 meV per atom in nine of ten, but about one magnetic run in fifty ended in another state."}, "notes": ["A learned potential took the relaxation's first steps, and DFT finished it. No distortion of lower symmetry was looked for, except any that an order of spins or orbitals brings, so the crystal may be unstable against one.", "The hull is built from a list of measured and predicted phases of these elements, in the same method. Most of those were relaxed by a learned potential and then loosely by DFT, which in a few left the potential's cell as it was.", "In our tests the cohesive energies of 22 transition metals missed by 0.4 eV per atom on average, and a compound carries its elements' errors in proportion.", "The states at the Fermi level are averaged over about 0.1 eV.", "A label such as Zr1 counts that element's sites, in the structure's order.", "The formation energy is relative to ω-Zr (lower in r²SCAN than its usual form), ferromagnetic fcc Co (lower in r²SCAN than its usual form) and fcc Al.", "Our list of phases has no other structure of this formula, so none was compared.", "r²SCAN puts the magnetic metals Cr, Fe and Co too low in energy beside many of their compounds, so one that has been made can seem unstable, most of all where that element is among its competing phases. In our tests, the formation energies of CoSb, Co₂P, Zr₂Co, HfCo₂, FeGe, FeSi and Cr₃Si lay about 0.1 to 0.2 eV per atom above measured ones, but those of Pt's alloys with Cr or Fe (CrPt₃, FePt, FePt₃ and Fe₃Pt) lay about as far below."], "caution": "Some of these results are doubtful; see the notes after them.", "structure": {"cell": {"a": 8.964, "c": 4.02}, "sites": [["Zr", "2a", 0, 0, 0], ["Zr", "4g", 0.1751, 0.6751, 0], ["Co", "4g", 0.3789, 0.8789, 0], ["Al", "2c", 0, 0.5, 0.5], ["Al", "8j", 0.0673, 0.2176, 0.5]], "relaxed_in": "r²SCAN", "before_relaxation": {"source": "a guess, made by putting other elements into another crystal's structure, and relaxing or resizing it with learned potentials", "space_group": "P4/mbm", "cell": {"a": 8.988, "c": 3.993}, "sites": [["Zr", "2a", 0, 0, 0], ["Zr", "4g", 0.1742, 0.6742, 0], ["Co", "4g", 0.3765, 0.8765, 0], ["Al", "2c", 0, 0.5, 0.5], ["Al", "8j", 0.0687, 0.2183, 0.5]]}}, "values": {"formation_energy_eV_per_atom": -0.559, "energy_above_hull_meV_per_atom": 10, "cohesive_energy_eV_per_atom": 5.01, "band_gap_eV": 0.0, "states_at_fermi_level_per_eV_per_atom": 0.46, "unenhanced_sommerfeld_coefficient_mJ_per_K2_per_mol_of_atoms": 1.09, "density_g_per_cm3": 5.41, "volume_Å3_per_atom": 16.15, "magnetic_order": "antiferromagnetic", "kind_of_order_is_decided_in_this_method": false, "net_moment_μB_per_formula_unit": 0.0, "dimensions_of_bonding": 3, "is_polar": false, "nearest_neighbours_Å": {"Co–Al": 2.52, "Zr–Co": 2.58, "Zr–Al": 2.86}, "neighbours": {"Zr1": "8 Al at 2.86 Å and 4 Zr at 3.31 Å", "Zr2": "3 Co (1 at 2.58 and 2 at 2.70 Å), 10 Al (2 at 2.99, 4 at 3.08 and 4 at 3.11 Å) and 2 Zr at 3.31 Å", "Co": "6 Al (4 at 2.52 and 2 at 2.53 Å) and 3 Zr (1 at 2.58 and 2 at 2.70 Å)", "Al1": "4 Co at 2.53 Å, 4 Al at 2.60 Å and 4 Zr at 2.99 Å", "Al2": "2 Co at 2.52 Å, 4 Al (1 at 2.60, 1 at 2.73 and 2 at 2.89 Å) and 6 Zr (2 at 2.86, 2 at 3.08 and 2 at 3.11 Å)"}, "shortest_distances_of_other_pairs_Å": {"Co–Co": 3.07}, "lowest_mixture_of_other_formulas": [{"formula": "ZrAl2", "space_group": "P6_3/mmc", "share_of_atoms": 0.6, "formation_energy_eV_per_atom": -0.607, "structure_is_from": "the Materials Project"}, {"formula": "Co2ZrAl", "space_group": "Fm-3m", "share_of_atoms": 0.4, "formation_energy_eV_per_atom": -0.513, "structure_is_from": "the Materials Project"}], "energy_above_that_mixture_meV_per_atom": 10}, "notes_on_the_results": {"notes": ["The relaxed crystal is itself among the listed phases, one built by analogy with a form of Tm₃Co₂Al₅.", "The magnetic order is undecided, since the lowest states are too close to rank with confidence. DFT often gives a metal weak moments that the real one lacks, so this one's may not be real."]}, "run_times": {"relaxation_and_ground_state": ["The learned potential PET-OMat, first guess at the structure, which DFT may not use (20 atoms): 14 s on 4 vCPUs (AMD EPYC).", "r²SCAN single point, 5 runs (20 atoms): from 15 s (126 k-points, light settings) to 30 s (32 k-points, spin-polarised) on 4 vCPUs (AMD EPYC), summing to 94 s.", "r²SCAN single point, 13 runs: from 13 s (20 atoms, 126 k-points, spin-polarised, light settings) to 70 s (40 atoms, 81 k-points, spin-polarised, light settings) on 16 vCPUs (AMD EPYC), summing to 5.7 min.", "r²SCAN relaxation (20 atoms, 108 k-points, 5 steps): 15 s on 16 vCPUs (AMD EPYC).", "r²SCAN single point with band energies (20 atoms, 256 k-points, bands at 144 k-points, spin-polarised): 63 s on 16 vCPUs (AMD EPYC).", "Together these used 2.0 vCPU-hours."]}}